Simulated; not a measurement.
{"formula": "Pd2P2O7", "space_group": "C2/m", "property": "orbital make-up of the electronic states", "method": {"name": "r²SCAN, with Löwdin's projections of the states", "program": "our DFT code", "known_error": "In our tests on 61 crystals, our DFT code and VASP agreed within 0.05 eV on a centre and 1 point on a share nine times in ten, but another choice of orbitals often changes a share by 10 to 60% of itself, and typically moves a centre by 0.1 eV, or by 0.3 for an early metal's d and 0.7 for a metal's p."}, "notes": ["Our DFT code projects the states on free atoms' orbitals, made orthogonal by Löwdin's method, and our own script averages over energy, so counts and shares are approximate.", "A shell's centre is the mean energy of the middle 80% of its filled states, over all its element's atoms, and its marks are the means around their 10% and 90% points. Its count includes its share of the bonds, so a formally empty shell has one too.", "What a shell has below the lowest energy that is counted, as in the 2s bands of N, O and F, is left out, so its count can be short.", "Energies are from the valence-band top, and states are counted down to −12 eV. A shell may have gaps between its marks, so its centre is a mean and needn't be a level. Weight in a distant band can pull a mark far out, and the centre too.", "The shares of the highest filled and the lowest empty state are means over any states that are degenerate with them. Those within 0.3 eV can differ, since a flatter band nearby can outweigh that state.", "The rest of the states lies in shells that aren't named, such as most elements' outer s, or in no orbital, as between the atoms. Most metals' empty p shells aren't projected on, so their neighbours' counts and shares take in part of that weight."], "caution": "The crystal's structure or ground state is in some doubt; see the notes after the results.", "values": {"filled_shells": {"Pd 4d": {"electrons_per_atom": 8.5, "centre_eV": -1.5, "lower_mark_eV": -5.6, "upper_mark_eV": -0.3}, "P 3p": {"electrons_per_atom": 1.0, "centre_eV": -6.54, "lower_mark_eV": -8.7, "upper_mark_eV": -2.5}, "O 2p": {"electrons_per_atom": 4.8, "centre_eV": -4.58, "lower_mark_eV": -7.9, "upper_mark_eV": -1.6}}, "shares_within_0.3_eV_of_the_valence_band_top_percent": {"Pd 4d": 70, "O 2p": 23, "P 3p": 1, "the rest": 7}, "shares_within_0.3_eV_of_the_conduction_band_bottom_percent": {"Pd 4d": 64, "O 2p": 18, "P 3p": 3, "the rest": 16}, "shares_of_the_highest_filled_state_percent": {"Pd 4d": 63, "O 2p": 32, "the rest": 5}, "shares_of_the_lowest_empty_state_percent": {"Pd 4d": 66, "O 2p": 14, "P 3p": 3, "the rest": 17}}, "structure": {"cell": {"a": 7.978, "b": 8.468, "c": 4.498, "beta": 113.31}, "sites": [["Pd", "4g", 0, 0.3137, 0], ["P", "4i", 0.1746, 0, 0.4175], ["O", "2c", 0, 0, 0.5], ["O", "4i", 0.342, 0, 0.7476], ["O", "8j", 0.1802, 0.1491, 0.2387]], "relaxed_in": "r²SCAN", "starting_structure": "a calculated one from the Alexandria database"}, "ground_state": {"method": "r²SCAN", "program": "our DFT code", "energy_above_hull_meV_per_atom": 46, "magnetic_order": "none"}, "notes_on_the_results": {"notes": ["The remaining notes are on the crystal's structure and ground state.", "The crystal lies 46 meV per atom above another structure of this formula, one from the Materials Project in space group C2/c.", "In our tests on compounds of Rh, Ir, Pd, Pt or Au with oxygen or a halogen, so narrow a gap in r²SCAN was typically 45 to 65% narrower than HSE06's, which may itself be too wide."]}, "run_times": {"this_property": ["Our DFT code, r²SCAN single point with density of states (11 atoms, 150 k-points, 1,400-point k-mesh for the density of states): 19 s on 16 vCPUs (AMD EPYC)."]}}